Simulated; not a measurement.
{"material": "monolayer BiOBr on NbN(100)", "family": "contacts to monolayer semiconductors", "design": {"channel": "BiOBr", "contact": "NbN", "face": null}, "system": "monolayer BiOBr on NbN(100)", "channel": "BiOBr", "contact": "NbN", "contact_structure": "rock salt", "contact_face": "(100)", "method": "One unstrained sheet on a slab of the contact, relaxed in r²SCAN+rVV10 by our DFT code, with 0.1 eV of Gaussian smearing, from a structure that the learned potential PET-MAD had chosen and relaxed. The Fermi level and the electrostatic potential are from r²SCAN+rVV10 single points in our DFT code. The work of separation is from r²SCAN+rVV10 single points on the whole and its two parts, in our DFT code. The free sheet's HSE06 band edges, from our DFT code, with spin–orbit shifts from HSE06 runs with and without the coupling in our DFT code, are placed by the electrostatic potential at the sheet's innermost atoms. The values are the cells' weighted mean. The check against measurements used spin–orbit shifts from r²SCAN+rVV10 in VASP, and wasn't repeated with the shifts that are used here.", "check_against_measurements": {"summary": "Against published spectra of 18 monolayers on clean conductors (such as those of Bruix et al.), hole barriers were 0.20 eV off (root mean square, and 0.64 at worst), and the change from one channel to another 0.13 eV off, while three monolayer transistors' electron barriers (Xing et al. and Liu et al.) were 0.16 to 0.63 eV under the calculated ones. The change from one contact to another is much less sure: in those spectra it was 0.23 eV off, no better than predicting no change (0.20), and in devices, mostly of thicker flakes that were calculated as one sheet, it was 0.34 eV off against 0.42, a gain that rests on one laboratory's series, with only 5 of 14 large calculated changes measured at half their size or more. One more measured contact gave no result, as its relaxation didn't settle. A later comparison, with one spectrum each of MoSSe, WSSe, PtTe₂, phosphorene, arsenene and PbI₂ (such as that of Sakano et al.), was worse: their hole barriers were 0.38 eV off (0.73 for phosphorene), and a change of channel 0.41 eV, against 0.73 for predicting none. Beyond those, only the dichalcogenides of Mo and W, PtSe₂, InSe and GaSe were compared. The other properties, the metallic compounds and most of the other contacts weren't.", "properties": {"electron barrier": {"bar": "missed, with an error of 0.23 eV in a change of contact in spectra, against 0.20 for predicting no change, though it met the bar in devices and, over all the spectra, for a change of channel", "least_change_taken_as_resolved": "0.45 eV"}, "hole barrier": {"bar": "missed, with an error of 0.23 eV in a change of contact in spectra, against 0.20 for predicting no change, though it met the bar in devices and, over all the spectra, for a change of channel", "least_change_taken_as_resolved": "0.45 eV"}}, "failed": {"a barrier's change between two contacts, against spectra": "an error in a change of 0.23 eV, against a bar of 0.40 and 0.20 for predicting no change, though it beat that against devices"}}, "limits": "This is an ideal, clean and static contact to an undoped sheet, unlike a metal that is evaporated straight onto one. The free sheet's edges are moved rigidly, which leaves out the contact's screening of the gap and the mixing of their states. Barriers read from transistors can be far lower. Only pure Fe, Co and Ni have spin, and no charge density wave is looked for, though a contact's free top layer can relax into one. The sheet can shift one thin slab's work function by up to about 0.3 eV.", "caution": "Some of these results are doubtful; see the notes after them.", "definitions": "The electron barrier is the sheet's conduction edge less the Fermi level, and the hole barrier the Fermi level less its valence edge. The spacing is between the two facing planes of atoms. The work of separation parts the two without letting either relax.", "free_sheet": {"structure": "matlockite type", "lattice_A": [3.898, 3.898], "ionisation_energy_eV": 7.879, "electron_affinity_eV": 4.886}, "values": {"electron_barrier_eV": -0.842, "hole_barrier_eV": 3.836, "work_function_of_slab_underside_eV": 3.176, "vacuum_level_change_on_adding_sheet_eV": 0.942, "rigid_work_of_separation_J_per_m2": null, "spacing_between_outer_planes_A": 2.948}, "cells": [{"contact_thickness": "4 planes", "contact_strains": [-0.0101, -0.0101], "area_A2": 75.99, "weight": 0.5, "values": {"electron_barrier_eV": -0.81, "hole_barrier_eV": 3.804, "work_function_of_slab_underside_eV": 3.119, "vacuum_level_change_on_adding_sheet_eV": 1.013, "rigid_work_of_separation_J_per_m2": null, "spacing_between_outer_planes_A": 3.0}, "largest_force_eV_per_A": 0.025, "structure_from_learned_potential": {"cell_A": [[3.898, 7.797, 0.0], [-7.797, 3.898, 0.0], [0.0, 0.0, 29.699]], "symbols": ["Bi", "Br", "Bi", "O", "O", "Br", "Bi", "Br", "Bi", "O", "O", "Br", "Bi", "Br", "Bi", "O", "O", "Br", "Bi", "Br", "Bi", "O", "O", "Br", "Bi", "Br", "Bi", "O", "O", "Br", "Nb", "Nb", "Nb", "Nb", "Nb", "Nb", "Nb", "Nb", "N", "N", "N", "N", "N", "N", "N", "N", "Nb", "Nb", "Nb", "Nb", "Nb", "Nb", "Nb", "Nb", "N", "N", "N", "N", "N", "N", "N", "N", "Nb", "Nb", "Nb", "Nb", "Nb", "Nb", "Nb", "Nb", "N", "N", "N", "N", "N", "N", "N", "N", "Nb", "Nb", "Nb", "Nb", "Nb", "Nb", "Nb", "Nb", "N", "N", "N", "N", "N", "N", "N", "N"], "positions_A": [[-0.488, 10.546, 21.107], [1.459, 12.499, 22.699], [1.458, 12.495, 18.617], [-0.49, 12.486, 19.837], [1.461, 10.544, 19.82], [-0.436, 10.423, 16.819], [-0.487, 14.444, 21.111], [1.462, 16.388, 22.698], [1.462, 16.388, 18.622], [-0.484, 16.399, 19.836], [1.461, 14.441, 19.836], [-0.56, 14.431, 16.988], [3.409, 6.647, 21.107], [5.366, 8.596, 22.699], [5.357, 8.599, 18.625], [3.416, 8.606, 19.831], [5.371, 6.643, 19.825], [3.482, 6.742, 16.923], [3.408, 10.544, 21.108], [5.366, 12.497, 22.699], [5.359, 12.498, 18.625], [3.405, 12.489, 19.825], [5.347, 10.551, 19.835], [3.323, 10.594, 16.787], [3.41, 14.445, 21.107], [5.362, 16.387, 22.699], [5.358, 16.392, 18.609], [3.41, 16.39, 19.827], [5.366, 14.441, 19.837], [3.435, 14.398, 16.934], [0.938, 6.808, 13.701], [1.954, 3.872, 13.688], [-2.936, 8.758, 13.678], [-1.939, 5.848, 13.692], [-0.951, 2.905, 13.74], [-0.025, -0.046, 13.716], [-4.87, 4.873, 13.691], [-3.926, 1.986, 13.73], [0.985, 1.914, 13.952], [-5.875, 2.923, 13.939], [-2.908, 3.908, 13.953], [-1.97, 0.96, 13.959], [2.895, 5.814, 13.934], [-3.887, 6.813, 13.927], [-0.989, 7.814, 13.943], [0.004, 4.857, 13.947], [-1.949, 0.975, 11.763], [2.924, 5.848, 11.763], [-5.848, 2.924, 11.763], [-0.975, 7.797, 11.763], [0.0, 4.873, 11.763], [0.975, 1.949, 11.763], [-3.898, 6.822, 11.763], [-2.924, 3.898, 11.763], [1.949, 3.898, 11.518], [-4.873, 4.873, 11.518], [-1.949, 5.848, 11.518], [-0.975, 2.924, 11.518], [0.0, 0.0, 11.518], [-2.924, 8.772, 11.518], [-3.898, 1.949, 11.518], [0.975, 6.822, 11.518], [-0.975, 2.924, 9.209], [0.0, 0.0, 9.209], [-4.873, 4.873, 9.209], [-3.898, 1.949, 9.209], [0.975, 6.822, 9.209], [1.949, 3.898, 9.209], [-2.924, 8.772, 9.209], [-1.949, 5.848, 9.209], [2.924, 5.848, 9.443], [-3.898, 6.822, 9.443], [-0.975, 7.797, 9.443], [0.0, 4.873, 9.443], [0.975, 1.949, 9.443], [-5.848, 2.924, 9.443], [-2.924, 3.898, 9.443], [-1.949, 0.975, 9.443], [0.0, 4.873, 7.285], [0.975, 1.949, 7.285], [-3.898, 6.822, 7.285], [-2.924, 3.898, 7.285], [-1.949, 0.975, 7.285], [2.924, 5.848, 7.285], [-5.848, 2.924, 7.285], [-0.975, 7.797, 7.285], [0.0, 0.0, 7.0], [-2.924, 8.772, 7.0], [-3.898, 1.949, 7.0], [0.975, 6.822, 7.0], [-5.848, 7.797, 7.0], [-4.873, 4.873, 7.0], [-1.949, 5.848, 7.0], [-0.975, 2.924, 7.0]]}, "structure_after_dft": {"cell_A": [[3.898, 7.797, 0.0], [-7.797, 3.898, 0.0], [0.0, 0.0, 29.699]], "symbols": ["Bi", "Br", "Bi", "O", "O", "Br", "Bi", "Br", "Bi", "O", "O", "Br", "Bi", "Br", "Bi", "O", "O", "Br", "Bi", "Br", "Bi", "O", "O", "Br", "Bi", "Br", "Bi", "O", "O", "Br", "Nb", "Nb", "Nb", "Nb", "Nb", "Nb", "Nb", "Nb", "N", "N", "N", "N", "N", "N", "N", "N", "Nb", "Nb", "Nb", "Nb", "Nb", "Nb", "Nb", "Nb", "N", "N", "N", "N", "N", "N", "N", "N", "Nb", "Nb", "Nb", "Nb", "Nb", "Nb", "Nb", "Nb", "N", "N", "N", "N", "N", "N", "N", "N", "Nb", "Nb", "Nb", "Nb", "Nb", "Nb", "Nb", "Nb", "N", "N", "N", "N", "N", "N", "N", "N"], "positions_A": [[-0.468, 10.544, 21.038], [1.472, 12.501, 22.612], [1.476, 12.489, 18.552], [-0.472, 12.483, 19.779], [1.477, 10.543, 19.766], [-0.414, 10.437, 16.835], [-0.469, 14.444, 21.036], [1.476, 16.386, 22.608], [1.485, 16.388, 18.558], [-0.467, 16.402, 19.773], [1.479, 14.441, 19.775], [-0.528, 14.432, 16.969], [3.428, 6.646, 21.037], [5.382, 8.599, 22.611], [5.375, 8.598, 18.561], [3.434, 8.609, 19.774], [5.39, 6.644, 19.766], [3.502, 6.754, 16.89], [3.427, 10.544, 21.041], [5.384, 12.497, 22.61], [5.375, 12.5, 18.561], [3.424, 12.49, 19.765], [5.361, 10.552, 19.774], [3.345, 10.592, 16.803], [3.429, 14.444, 21.036], [5.378, 16.386, 22.613], [5.38, 16.393, 18.543], [3.43, 16.384, 19.77], [5.386, 14.442, 19.778], [3.462, 14.409, 16.908], [0.944, 6.826, 13.734], [1.942, 3.884, 13.718], [-2.927, 8.78, 13.711], [-1.929, 5.847, 13.724], [-0.959, 2.908, 13.772], [-0.024, -0.021, 13.744], [-4.873, 4.871, 13.723], [-3.908, 1.985, 13.76], [0.986, 1.927, 14.038], [-5.869, 2.932, 14.028], [-2.91, 3.919, 14.044], [-1.968, 0.968, 14.052], [2.899, 5.826, 14.008], [-3.886, 6.824, 13.99], [-0.991, 7.822, 14.021], [0.009, 4.865, 14.036], [-1.949, 0.975, 11.803], [2.924, 5.848, 11.803], [-5.848, 2.924, 11.803], [-0.975, 7.797, 11.803], [0.0, 4.873, 11.803], [0.975, 1.949, 11.803], [-3.898, 6.822, 11.803], [-2.924, 3.898, 11.803], [1.949, 3.898, 11.543], [-4.873, 4.873, 11.543], [-1.949, 5.848, 11.543], [-0.975, 2.924, 11.543], [0.0, 0.0, 11.543], [-2.924, 8.772, 11.543], [-3.898, 1.949, 11.543], [0.975, 6.822, 11.543], [-0.975, 2.924, 9.228], [0.0, 0.0, 9.228], [-4.873, 4.873, 9.228], [-3.898, 1.949, 9.228], [0.975, 6.822, 9.228], [1.949, 3.898, 9.228], [-2.924, 8.772, 9.228], [-1.949, 5.848, 9.228], [2.924, 5.848, 9.462], [-3.898, 6.822, 9.462], [-0.975, 7.797, 9.462], [0.0, 4.873, 9.462], [0.975, 1.949, 9.462], [-5.848, 2.924, 9.462], [-2.924, 3.898, 9.462], [-1.949, 0.975, 9.462], [0.0, 4.873, 7.305], [0.975, 1.949, 7.305], [-3.898, 6.822, 7.305], [-2.924, 3.898, 7.305], [-1.949, 0.975, 7.305], [2.924, 5.848, 7.305], [-5.848, 2.924, 7.305], [-0.975, 7.797, 7.305], [0.0, 0.0, 6.948], [-2.924, 8.772, 6.948], [-3.898, 1.949, 6.948], [0.975, 6.822, 6.948], [-5.848, 7.797, 6.948], [-4.873, 4.873, 6.948], [-1.949, 5.848, 6.948], [-0.975, 2.924, 6.948]]}}, {"contact_thickness": "5 planes", "contact_strains": [-0.0101, -0.0101], "area_A2": 75.99, "weight": 0.5, "values": {"electron_barrier_eV": -0.875, "hole_barrier_eV": 3.869, "work_function_of_slab_underside_eV": 3.232, "vacuum_level_change_on_adding_sheet_eV": 0.871, "rigid_work_of_separation_J_per_m2": null, "spacing_between_outer_planes_A": 2.896}, "largest_force_eV_per_A": 0.021, "structure_from_learned_potential": {"cell_A": [[3.898, 7.797, 0.0], [-7.797, 3.898, 0.0], [0.0, 0.0, 31.89]], "symbols": ["Bi", "Br", "Bi", "O", "O", "Br", "Bi", "Br", "Bi", "O", "O", "Br", "Bi", "Br", "Bi", "O", "O", "Br", "Bi", "Br", "Bi", "O", "O", "Br", "Bi", "Br", "Bi", "O", "O", "Br", "Nb", "Nb", "Nb", "Nb", "Nb", "Nb", "Nb", "Nb", "N", "N", "N", "N", "N", "N", "N", "N", "Nb", "Nb", "Nb", "Nb", "Nb", "Nb", "Nb", "Nb", "N", "N", "N", "N", "N", "N", "N", "N", "Nb", "Nb", "Nb", "Nb", "Nb", "Nb", "Nb", "Nb", "N", "N", "N", "N", "N", "N", "N", "N", "Nb", "Nb", "Nb", "Nb", "Nb", "Nb", "Nb", "Nb", "N", "N", "N", "N", "N", "N", "N", "N", "Nb", "Nb", "Nb", "Nb", "Nb", "Nb", "Nb", "Nb", "N", "N", "N", "N", "N", "N", "N", "N"], "positions_A": [[-6.871, 11.773, 23.301], [-4.926, 13.722, 24.89], [-4.928, 13.722, 20.821], [-6.874, 13.713, 22.027], [-4.93, 11.775, 22.014], [-6.914, 11.652, 19.013], [-6.874, 15.671, 23.307], [-4.923, 17.613, 24.889], [-4.922, 17.616, 20.823], [-6.866, 17.63, 22.031], [-4.914, 15.665, 22.028], [-6.877, 15.678, 19.199], [-2.975, 7.877, 23.303], [-1.02, 9.826, 24.889], [-1.027, 9.827, 20.819], [-2.972, 9.83, 22.016], [-1.024, 7.874, 22.011], [-2.939, 7.994, 19.019], [-2.977, 11.772, 23.3], [-1.019, 13.717, 24.889], [-1.02, 13.725, 20.823], [-2.975, 13.719, 22.011], [-1.034, 11.774, 22.028], [-3.092, 11.79, 18.995], [-2.974, 15.673, 23.303], [-1.024, 17.618, 24.888], [-1.027, 17.618, 20.802], [-2.977, 17.614, 22.02], [-1.017, 15.667, 22.02], [-2.853, 15.618, 19.034], [0.932, 6.912, 15.956], [2.001, 3.896, 15.952], [-3.021, 8.729, 15.962], [-1.897, 5.818, 15.914], [-1.034, 2.94, 15.915], [0.13, -0.026, 15.963], [-4.933, 4.876, 15.919], [-3.832, 1.912, 15.918], [0.949, 1.981, 16.085], [-5.789, 2.861, 16.092], [-2.953, 3.912, 16.067], [-1.879, 0.973, 16.095], [2.894, 5.885, 16.13], [-3.885, 6.762, 16.107], [-1.017, 7.81, 16.087], [0.026, 4.88, 16.079], [-1.949, 0.975, 13.785], [2.924, 5.848, 13.785], [-5.848, 2.924, 13.785], [-0.975, 7.797, 13.785], [0.0, 4.873, 13.785], [0.975, 1.949, 13.785], [-3.898, 6.822, 13.785], [-2.924, 3.898, 13.785], [1.949, 3.898, 13.928], [-4.873, 4.873, 13.928], [-1.949, 5.848, 13.928], [-0.975, 2.924, 13.928], [0.0, 0.0, 13.928], [-2.924, 8.772, 13.928], [-3.898, 1.949, 13.928], [0.975, 6.822, 13.928], [-0.975, 2.924, 11.756], [0.0, 0.0, 11.756], [-4.873, 4.873, 11.756], [-3.898, 1.949, 11.756], [0.975, 6.822, 11.756], [1.949, 3.898, 11.756], [-2.924, 8.772, 11.756], [-1.949, 5.848, 11.756], [2.924, 5.848, 11.496], [-3.898, 6.822, 11.496], [-0.975, 7.797, 11.496], [0.0, 4.873, 11.496], [0.975, 1.949, 11.496], [-5.848, 2.924, 11.496], [-2.924, 3.898, 11.496], [-1.949, 0.975, 11.496], [0.0, 4.873, 9.217], [0.975, 1.949, 9.217], [-3.898, 6.822, 9.217], [-2.924, 3.898, 9.217], [-1.949, 0.975, 9.217], [2.924, 5.848, 9.217], [-5.848, 2.924, 9.217], [-0.975, 7.797, 9.217], [0.0, 0.0, 9.476], [-2.924, 8.772, 9.476], [-3.898, 1.949, 9.476], [0.975, 6.822, 9.476], [-5.848, 7.797, 9.476], [-4.873, 4.873, 9.476], [-1.949, 5.848, 9.476], [-0.975, 2.924, 9.476], [0.975, 6.822, 7.298], [1.949, 3.898, 7.298], [-2.924, 8.772, 7.298], [-1.949, 5.848, 7.298], [-0.975, 2.924, 7.298], [0.0, 0.0, 7.298], [-4.873, 4.873, 7.298], [-3.898, 1.949, 7.298], [0.975, 1.949, 7.0], [-5.848, 2.924, 7.0], [-2.924, 3.898, 7.0], [-1.949, 0.975, 7.0], [-4.873, 9.746, 7.0], [-3.898, 6.822, 7.0], [-0.975, 7.797, 7.0], [0.0, 4.873, 7.0]]}, "structure_after_dft": {"cell_A": [[3.898, 7.797, 0.0], [-7.797, 3.898, 0.0], [0.0, 0.0, 31.89]], "symbols": ["Bi", "Br", "Bi", "O", "O", "Br", "Bi", "Br", "Bi", "O", "O", "Br", "Bi", "Br", "Bi", "O", "O", "Br", "Bi", "Br", "Bi", "O", "O", "Br", "Bi", "Br", "Bi", "O", "O", "Br", "Nb", "Nb", "Nb", "Nb", "Nb", "Nb", "Nb", "Nb", "N", "N", "N", "N", "N", "N", "N", "N", "Nb", "Nb", "Nb", "Nb", "Nb", "Nb", "Nb", "Nb", "N", "N", "N", "N", "N", "N", "N", "N", "Nb", "Nb", "Nb", "Nb", "Nb", "Nb", "Nb", "Nb", "N", "N", "N", "N", "N", "N", "N", "N", "Nb", "Nb", "Nb", "Nb", "Nb", "Nb", "Nb", "Nb", "N", "N", "N", "N", "N", "N", "N", "N", "Nb", "Nb", "Nb", "Nb", "Nb", "Nb", "Nb", "Nb", "N", "N", "N", "N", "N", "N", "N", "N"], "positions_A": [[-6.86, 11.763, 23.238], [-4.918, 13.721, 24.811], [-4.92, 13.716, 20.761], [-6.864, 13.71, 21.97], [-4.923, 11.768, 21.968], [-6.889, 11.642, 19.006], [-6.858, 15.667, 23.244], [-4.912, 17.608, 24.811], [-4.907, 17.606, 20.762], [-6.851, 17.627, 21.97], [-4.9, 15.66, 21.969], [-6.863, 15.683, 19.152], [-2.958, 7.876, 23.238], [-1.006, 9.828, 24.812], [-1.011, 9.83, 20.761], [-2.959, 9.832, 21.968], [-1.01, 7.871, 21.952], [-2.925, 7.996, 19.006], [-2.966, 11.77, 23.238], [-1.002, 13.714, 24.811], [-1.001, 13.719, 20.762], [-2.962, 13.716, 21.952], [-1.02, 11.774, 21.971], [-3.086, 11.785, 19.004], [-2.955, 15.665, 23.239], [-1.012, 17.616, 24.816], [-1.012, 17.616, 20.746], [-2.96, 17.602, 21.971], [-0.997, 15.666, 21.971], [-2.831, 15.619, 19.008], [1.026, 6.848, 16.152], [1.933, 3.948, 16.154], [-2.977, 8.755, 16.16], [-1.948, 5.84, 16.077], [-0.983, 2.924, 16.077], [0.021, -0.048, 16.158], [-4.86, 4.878, 16.08], [-3.899, 1.955, 16.08], [0.977, 1.952, 16.137], [-5.83, 2.905, 16.165], [-2.922, 3.897, 16.102], [-1.926, 0.991, 16.157], [2.922, 5.851, 16.267], [-3.916, 6.81, 16.164], [-0.977, 7.799, 16.137], [-0.012, 4.896, 16.154], [-1.949, 0.975, 13.816], [2.924, 5.848, 13.816], [-5.848, 2.924, 13.816], [-0.975, 7.797, 13.816], [0.0, 4.873, 13.816], [0.975, 1.949, 13.816], [-3.898, 6.822, 13.816], [-2.924, 3.898, 13.816], [1.949, 3.898, 14.068], [-4.873, 4.873, 14.068], [-1.949, 5.848, 14.068], [-0.975, 2.924, 14.068], [0.0, 0.0, 14.068], [-2.924, 8.772, 14.068], [-3.898, 1.949, 14.068], [0.975, 6.822, 14.068], [-0.975, 2.924, 11.842], [0.0, 0.0, 11.842], [-4.873, 4.873, 11.842], [-3.898, 1.949, 11.842], [0.975, 6.822, 11.842], [1.949, 3.898, 11.842], [-2.924, 8.772, 11.842], [-1.949, 5.848, 11.842], [2.924, 5.848, 11.537], [-3.898, 6.822, 11.537], [-0.975, 7.797, 11.537], [0.0, 4.873, 11.537], [0.975, 1.949, 11.537], [-5.848, 2.924, 11.537], [-2.924, 3.898, 11.537], [-1.949, 0.975, 11.537], [0.0, 4.873, 9.312], [0.975, 1.949, 9.312], [-3.898, 6.822, 9.312], [-2.924, 3.898, 9.312], [-1.949, 0.975, 9.312], [2.924, 5.848, 9.312], [-5.848, 2.924, 9.312], [-0.975, 7.797, 9.312], [0.0, 0.0, 9.54], [-2.924, 8.772, 9.54], [-3.898, 1.949, 9.54], [0.975, 6.822, 9.54], [-5.848, 7.797, 9.54], [-4.873, 4.873, 9.54], [-1.949, 5.848, 9.54], [-0.975, 2.924, 9.54], [0.975, 6.822, 7.377], [1.949, 3.898, 7.377], [-2.924, 8.772, 7.377], [-1.949, 5.848, 7.377], [-0.975, 2.924, 7.377], [0.0, 0.0, 7.377], [-4.873, 4.873, 7.377], [-3.898, 1.949, 7.377], [0.975, 1.949, 7.007], [-5.848, 2.924, 7.007], [-2.924, 3.898, 7.007], [-1.949, 0.975, 7.007], [-4.873, 9.746, 7.007], [-3.898, 6.822, 7.007], [-0.975, 7.797, 7.007], [0.0, 4.873, 7.007]]}}], "notes_on_the_results": {"why_null": "Values of rigid_work_of_separation_J_per_m2 that aren't known to be sound are left out.", "notes": ["in the first cell, the slab has buckled inside, so that in one of its inner planes, which was built flat, two elements lie 0.23 Å apart in height", "in the second cell, the slab has buckled inside, so that in one of its inner planes, which was built flat, two elements lie 0.30 Å apart in height", "in the slab's own method the sheet's conduction edge lies at −0.66 eV from the Fermi level, so with 0.1 eV of smearing electrons enter that band and hold the Fermi level there; the electron barrier uses HSE06's edge with its spin–orbit shift, which lies at −0.18 eV from that one", "a negative electron barrier means that there is none, and its size is overstated, by up to 0.18 eV, since in the slab's own method, which has no spin–orbit coupling, that band begins to fill so much later", "some of the sheet's atoms lie about a bond's length from the contact's, so mixed states may lie in its gap"]}, "run_times": ["starting structure from the learned potential PET-MAD, 2 runs (94 to 110 atoms): 55 to 103 s each on 16 vCPUs (AMD EPYC).", "r²SCAN+rVV10 relaxation in our DFT code (94 atoms): 1,039 s on 16 vCPUs (Intel Xeon).", "r²SCAN+rVV10 single point in our DFT code, 2 runs (94 to 110 atoms): 81 to 194 s each on 60 vCPUs (AMD EPYC).", "r²SCAN+rVV10 single points on the whole and its two parts in our DFT code (94 atoms): 348 s on 16 vCPUs (Intel Xeon).", "r²SCAN+rVV10 relaxation in our DFT code (110 atoms): 426 s on 60 vCPUs (AMD EPYC).", "r²SCAN+rVV10 single points on the whole and its two parts in our DFT code (110 atoms): 65 s on 60 vCPUs (AMD EPYC).", "HSE06 run on the free sheet of BiOBr for its spin–orbit shifts, without the coupling, started from r²SCAN, in our DFT code (6 atoms): 557 s on 16 vCPUs (Intel Xeon).", "HSE06 run on the free sheet of BiOBr for its spin–orbit shifts, with the coupling, started from r²SCAN, in our DFT code (6 atoms): 3,389 s on 16 vCPUs (Intel Xeon)."]}